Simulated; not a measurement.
{"formula": "Fe4Al13", "space_group": "C2/m", "property": "relaxed structure and ground state", "method": {"name": "BEEF-vdW", "program": "VASP 6.6.1", "in_general": "The crystal is relaxed with density functional theory in VASP, a plane-wave PAW code, using BEEF-vdW, a nonlocal van der Waals functional that was trained on molecules, solids and surfaces, with spin. DFT starts from a learned potential's guess (PET-MAD or PET-OMat) where that lies near the starting structure, and from the starting structure too where the guess goes far. A few collinear magnetic orders are tried wherever a moment survives, and the relaxation keeps the starting symmetry unless such an order lowers it. All this is at 0 K, for perfectly ordered crystals, without zero-point energy, spin–orbit coupling or a Hubbard U. VASP gives the energies, forces and stresses, and our own optimiser moves the atoms and the cell, with the stress corrected for the finite cutoff."}, "structure": {"cell": {"a": 15.437, "b": 8.015, "c": 12.418, "beta": 107.7}, "sites": [["Fe", "4i", 0.0979, 0, 0.5153], ["Fe", "4i", 0.0986, 0, 0.8758], ["Fe", "4i", 0.4094, 0, 0.5124], ["Fe", "4i", 0.4151, 0, 0.1173], ["Fe", "8j", 0.1804, 0.2947, 0.2222], ["Al", "2a", 0, 0, 0], ["Al", "4h", 0, 0.2497, 0.5], ["Al", "4i", 0.0204, 0, 0.6701], ["Al", "4i", 0.1767, 0, 0.2186], ["Al", "4i", 0.194, 0, 0.7273], ["Al", "4i", 0.2595, 0, 0.5405], ["Al", "4i", 0.2631, 0, 0.9639], ["Al", "4i", 0.4138, 0, 0.7122], ["Al", "4i", 0.4264, 0, 0.9199], ["Al", "4i", 0.4343, 0, 0.3267], ["Al", "8j", 0.0082, 0.2328, 0.17], ["Al", "8j", 0.1323, 0.2116, 0.3904], ["Al", "8j", 0.137, 0.2184, 0.0219], ["Al", "8j", 0.1784, 0.281, 0.8346], ["Al", "8j", 0.1856, 0.2831, 0.6108]], "relaxed_in": "BEEF-vdW", "starting_structure": "a calculated one from the Materials Project", "before_relaxation": {"space_group": "C2/m", "cell": {"a": 15.302, "b": 7.987, "c": 12.301, "beta": 107.75}, "sites": [["Fe", "4i", 0.0967, 0, 0.5145], ["Fe", "4i", 0.0979, 0, 0.8763], ["Fe", "4i", 0.4092, 0, 0.5121], ["Fe", "4i", 0.4154, 0, 0.118], ["Fe", "8j", 0.1806, 0.2944, 0.2231], ["Al", "2a", 0, 0, 0], ["Al", "4h", 0, 0.251, 0.5], ["Al", "4i", 0.0206, 0, 0.6709], ["Al", "4i", 0.1748, 0, 0.2184], ["Al", "4i", 0.1942, 0, 0.7283], ["Al", "4i", 0.2599, 0, 0.544], ["Al", "4i", 0.263, 0, 0.9627], ["Al", "4i", 0.4147, 0, 0.7135], ["Al", "4i", 0.426, 0, 0.9202], ["Al", "4i", 0.434, 0, 0.3266], ["Al", "8j", 0.0072, 0.2342, 0.1689], ["Al", "8j", 0.1318, 0.2133, 0.3906], ["Al", "8j", 0.1376, 0.2186, 0.0223], ["Al", "8j", 0.1778, 0.2797, 0.8352], ["Al", "8j", 0.1853, 0.2827, 0.6111]]}}, "values": {"volume_Å3_per_atom": 14.35, "density_g_per_cm3": 3.91, "formation_energy_eV_per_atom": -0.297, "band_gap_eV": 0.0, "magnetic_order": "none"}, "notes_on_the_results": {"notes": ["Relaxed Fe₄Al₁₃: space group C2/m, 51 atoms in the primitive cell, 14.35 Å³ per atom, 3.91 g/cm³", "Neighbours: Fe1 and Fe3 have 10 Al at 2.42 to 2.77 Å and 1 Fe at 2.91 to 2.93 Å. Fe2 has 10 Al at 2.44 to 2.69 Å. Fe4 has 11 Al at 2.46 to 2.84 Å. Fe5 has 9 Al at 2.36 to 2.60 Å. Al1 has 2 Fe at 2.47 Å and 10 Al (4 at 2.69, 4 at 2.79 and 2 at 3.21 Å) [distorted cuboctahedron]. Al2 has 4 Fe at 2.48 Å and 8 Al (4 at 2.79, 2 at 2.86 and 2 at 2.89 Å). Al3 has 3 Fe (2 at 2.47 and 1 at 2.55 Å) and 7 Al (1 at 2.56, 2 at 2.81 and 4 at 2.86 Å). Al4 has 2 Fe at 2.36 Å (177° apart) and 11 Al at 2.92 to 3.21 Å. Al5 has 4 Fe (2 at 2.47, 1 at 2.60 and 1 at 2.69 Å) and 7 Al at 2.56 to 2.80 Å. Al6 and Al7 have 2 Fe at 2.42 to 2.53 Å and 10 Al at 2.67 to 2.96 Å. Al8 has 4 Fe (1 at 2.46, 2 at 2.49 and 1 at 2.84 Å) and 7 Al (2 at 2.53, 2 at 2.63 and 3 at 2.67 Å). Al9 has 4 Fe (1 at 2.51, 2 at 2.60 and 1 at 2.62 Å) and 7 Al at 2.52 to 2.75 Å. Al10 has 3 Fe (1 at 2.45, 1 at 2.53 and 1 at 2.62 Å) and 7 Al at 2.53 to 2.89 Å. Al11 has 3 Fe (1 at 2.44, 1 at 2.55 and 1 at 2.59 Å) and 9 Al at 2.67 to 3.11 Å. Al12, Al14 and Al15 have 3 Fe at 2.46 to 2.77 Å and 9 Al at 2.63 to 3.07 Å. Al13 has 3 Fe (1 at 2.45, 1 at 2.46 and 1 at 2.81 Å) and 9 Al at 2.64 to 3.09 Å.", "Formation energy: −0.297 eV per atom, from ferromagnetic bcc Fe (space group Im-3m) and fcc Al (space group Fm-3m).", "Magnetism: no moments. No lower state came from starting with parallel or opposed spins. The first, coarse run had moments, which died in the relaxation.", "Band gap (BEEF-vdW): none, so it is a metal. The density of states at the Fermi level, averaged over about 0.1 eV, is 0.35 per eV per atom."]}, "run_times": {"this_calculation": ["The learned potential PET-OMat, first guess at the structure, which DFT may not use (51 atoms): 12 s on 4 vCPUs (AMD EPYC).", "VASP, BEEF-vdW single point, 13 runs (51 atoms): from 5.0 min (30 k-points, light settings) to 56 min (30 k-points, spin-polarised, light settings) on 32 vCPUs, summing to 3.6 h.", "The learned potential PET-OMat, finite-difference Hessian to precondition DFT's relaxation, 4 runs (51 atoms): 18 to 27 s each on 4 vCPUs, summing to 85 s.", "VASP, BEEF-vdW relaxation, 4 runs (51 atoms, 30 k-points, spin-polarised): from 82 min (6 steps) to 2.6 h (9 steps) on 32 vCPUs, summing to 8.3 h.", "VASP, BEEF-vdW single point with band energies (51 atoms, 72 k-points, bands at 77 k-points): 32 min on 32 vCPUs (Intel Xeon).", "Together these used 399 vCPU-hours."]}}